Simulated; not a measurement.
{"formula": "RbIn4Br5", "space_group": "I4/m", "property": "Bader charges", "method": {"name": "r²SCAN+rVV10, with Bader's analysis of the density", "program": "our DFT code", "known_error": "In our tests on over 100 crystals, our DFT code's and VASP's mean charges of an element differed by 0.01 e in the median, and by about 0.3 e at most, in perchlorates, where our DFT code's match a calculation with all the electrons."}, "notes": ["A Bader charge is not an oxidation state: in a salt it's usually smaller, and in an alloy it also counts how the atoms share the space.", "Our own script averages the atoms' charges, and gives any maximum of the density on a bond between two like atoms of a non-metal or metalloid to those atoms.", "The remaining notes are on the crystal's structure and ground state.", "The gap of a halide in r²SCAN+rVV10 is typically 25 to 35% too narrow, by our tests."], "values": {"mean_charges_e": {"Rb": 0.83, "In": 0.71, "Br": -0.74}, "mean_basin_volumes_Å3": {"Rb": 28.4, "In": 32.1, "Br": 40.9}}, "structure": {"cell": {"a": 10.455, "c": 6.608}, "sites": [["Rb", "2a", 0, 0, 0], ["In", "8h", 0.2005, 0.3979, 0], ["Br", "2b", 0, 0, 0.5], ["Br", "8h", 0.0965, 0.6901, 0]], "relaxed_in": "r²SCAN+rVV10", "starting_structure": "a calculated one from the Alexandria database"}, "ground_state": {"method": "r²SCAN+rVV10", "program": "our DFT code", "energy_above_hull_meV_per_atom": 70, "magnetic_order": "none"}, "run_times": {"this_property": ["Our DFT code, r²SCAN+rVV10 single point with Bader charges (10 atoms, 108 k-points): 20 s on 4 vCPUs (AMD EPYC)."]}}